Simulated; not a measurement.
{"step": "CH3NH2* → CH2NH2* + H*", "face": "NiSi(010)", "about": "Part of a network of reactions for the thermal atomic layer deposition of NiSi on itself. The slab was cut from the crystal at rev-vdW-DF2's lattice (a = 5.156, b = 3.364, c = 5.600 Å), and is 6.7 Å thick, with its lowest 40% of atoms held and Ni and Si outermost. In rev-vdW-DF2 its surface energy is 16% above that of the lowest face that was tried, (111), at chemical potentials midway between those of the film's equilibria with its two neighbouring solids. In rev-vdW-DF2's tests of this slab with Cl, CO and an adatom, a finer k-mesh than the energies' moved an energy of adsorption by up to 0.01 eV (0.9%), a wider cell (where the site was the same) by 0.05 eV (3.9%), and more held layers by 0.03 eV (2.3%), where the percentages are of those energies' mean size. Large adsorbates in the wide cell also shift the top atoms sideways, by up to 0.5 Å, which those tests don't cover. ", "method": "Plane-wave PAW DFT in our DFT code. rev-vdW-DF2 made the structures and vibrations, from starts that learned potentials proposed, and r²SCAN+rVV10, optB88-vdW and RPBE are single points on those structures. optB88-vdW is close kin to rev-vdW-DF2, so their agreement shows little, and RPBE has no dispersion, so it binds large fragments too weakly. A star marks what is adsorbed. Each fragment is alone in its cell on a clean face, where a film that grows is crowded and rough. Energies are electronic, with no zero-point energy unless they say so. The slab is Ni40Si40, with its lowest 32 atoms held, in a cell of 1.16 nm² by 25 Å, with a dipole correction. Its k-mesh is 2×2 shifted for structures and 3×3 shifted for energies, which are extrapolated from a Gaussian smearing of 0.2 eV. Each energy had a search for lower electronic states. rev-vdW-DF2's also tested for a magnet, and the other methods have spin only where it found one. Wavenumbers are with the slab held still, so by the reduced mass the stretch of a bond to one of its atoms is too low, by up to about half where that atom is much the lighter. Reactants and products are each at their lowest found, and apart, from runs that aren't among those timed here. Free molecules and solids were relaxed in rev-vdW-DF2 too, in cells and meshes of their own, and each method has one cutoff for them and the slab. Atoms count as bonded within 1.22 times the sum of their covalent radii plus 0.1 Å, and hollows of different stacking aren't told apart.", "search": "The learned potential PET-MAD began 18 scans and 40 guesses with the bonds half made, and refined the lowest, which it also tried at 24 other places. Another learned potential climbed from 32 copies of the lowest tops. DFT tried 2 of the lowest paths, and a lower one may exist. Moves between sites and conformers are taken to be faster than the step. One calculator jumped between all these structures, which is the likely cause of any warning on its trajectory's energy.", "known_errors": ["Against 15 barriers of small molecules on Ru, Rh, Ir and NiAl, derived from measurements (three are those of functionals that match molecular beams, one of them RPBE), the mean absolute error was 0.41 eV (46% of the mean size) in rev-vdW-DF2, 0.50 (55%) in r²SCAN+rVV10, 0.35 (39%) in optB88-vdW and 0.16 (18%) in RPBE. On average rev-vdW-DF2 put the 7 from the gas 0.56 eV (77%) too low, the 5 splittings on the surface 0.29 eV (31%) too low and the 3 recombinations 0.28 eV (22%) too high. In rev-vdW-DF2, 29 differences between them of over 0.2 eV (0.87 on average) were 58% off, and 86% had the right sign. So rev-vdW-DF2 missed our pass mark (0.2 eV and 25%, with differences under 50% off and 85% right in sign). RPBE met it. Trends between faces are barely tested. No measured case had a halogen, a precursor or a large ligand, or was on Mo or a silicide.", "A random 162 steps were searched again on PET-MAD alone, about three times as hard and from another seed. In rev-vdW-DF2 its top was over 0.1 eV lower (about 14% of a typical barrier) in 24, and that much higher in 11. Only 10 of the lower ones were converged saddles that lead to the products, and those were at most 0.5 eV lower.", "As a test of the program alone, VASP made r²SCAN+rVV10 single points on the same structures for 1099 steps of smaller fragments without spin. Its barriers differed from our DFT code's by a mean 0.004 eV (0.6% of their mean size), and by at most 0.03."], "outcome": "The top is a saddle that was converged on DFT's forces, with a negative curvature along its mode. DFT relaxations from its two sides gave the structures before and after it. Those could stop at 0.05 eV/Å, so either may be a shelf and no true minimum.", "top_above_the_reactants_eV": {"rev-vdW-DF2": 1.37, "r²SCAN+rVV10": 1.42, "optB88-vdW": 1.45, "RPBE": 1.52, "range": "0.15 eV, 10% of their mean size (0.08 eV without RPBE)"}, "top_above_the_free_molecule_eV": {"rev-vdW-DF2": -0.06, "r²SCAN+rVV10": -0.23, "optB88-vdW": 0.04, "RPBE": 0.77, "range": "1.00 eV, 364% of their mean size (0.27 eV without RPBE)", "signs": "differ"}, "reaction_energy_eV": {"rev-vdW-DF2": -0.4, "r²SCAN+rVV10": -0.59, "optB88-vdW": -0.38, "RPBE": -0.19, "range": "0.40 eV, 103% of their mean size (0.21 eV without RPBE)", "signs": "agree"}, "rates": {"about": "By transition-state theory, at kT/h over the highest in free energy of the top and the two sides, with no tunnelling, diffusion or count of equivalent paths. Where two fragments meet, a constant is per site, and is to be multiplied by both coverages. The adsorbate's atoms vibrate harmonically on a rigid slab, with imaginary modes and those under 50 cm⁻¹ raised to that, which understates the entropy of what is loosely bound.", "°C": [200, 300, 400], "forward": {"rev-vdW-DF2_zero_point_change_to_the_top_eV": -0.16, "rev-vdW-DF2_prefactor_over_the_top_at_300_°C_per_s": "1.3e+12", "log10_rate_constant_per_s": {"rev-vdW-DF2": [-0.8, 1.5, 3.1], "r²SCAN+rVV10": [-1.3, 1.1, 2.8], "optB88-vdW": [-1.7, 0.8, 2.5], "RPBE": [-2.3, 0.2, 2.0], "range": [1.5, 1.3, 1.1], "range_without_RPBE": [0.9, 0.7, 0.6]}}, "backward": {"rev-vdW-DF2_zero_point_change_to_the_top_eV": -0.05, "rev-vdW-DF2_prefactor_over_the_top_at_300_°C_per_s": "1.8e+13", "log10_rate_constant_per_s": {"rev-vdW-DF2": [-5.1, -1.8, 0.5], "r²SCAN+rVV10": [-7.6, -3.9, -1.3], "optB88-vdW": [-5.7, -2.4, 0.0], "RPBE": [-4.4, -1.3, 0.9], "range": [3.2, 2.6, 2.2], "range_without_RPBE": [2.5, 2.1, 1.8]}}, "from_the_gas": {"about": "Of an ideal gas that is trapped at every collision, and then either leaves or takes this step, on 15 sites a nm².", "collisions_per_site_and_s_at_10_Pa": [14000.0, 13000.0, 12000.0], "log10_chance_per_collision": {"rev-vdW-DF2": [-3.4, -3.5, -3.6], "r²SCAN+rVV10": [-1.6, -2.1, -2.4], "optB88-vdW": [-4.5, -4.4, -4.4], "RPBE": [-12.2, -10.8, -9.8], "range": [10.6, 8.7, 7.4], "range_without_RPBE": [2.9, 2.3, 2.0]}}}, "in_rev-vdW-DF2": {"apart": {"CH3NH2*": "N to 1 Si", "CH2NH2*": "C to 1 Si; N to 1 Si", "H*": "H to 1 Si"}, "along_the_path": {"before": {"eV_against_the_top_on_the_structures_mesh": -1.37, "parting_C1–H4_Å": 1.1, "bonded": "N to 1 Si"}, "top": {"eV_against_the_top_on_the_structures_mesh": 0.0, "parting_C1–H4_Å": 1.6, "bonded": "C to 1 Ni; H to 1 Ni; N to 1 Si"}, "after": {"eV_against_the_top_on_the_structures_mesh": -0.47, "parting_C1–H4_Å": 2.42, "bonded": "C to 1 Ni; H to 2 Ni; N to 1 Si"}}, "at_the_top": {"bonds_to_the_slab_Å": {"C1–Ni(s)": [2.1], "H4–Ni(s)": [1.51], "N5–Si(s)": [1.93]}, "own_bonds_Å": {"C1–H2": 1.1, "C1–H3": 1.1, "C1–N5": 1.52, "N5–H6": 1.03, "N5–H7": 1.03}, "bader_charge_e": -0.26, "bader_charges_e": {"C1": 0.09, "H2": 0.04, "H3": 0.05, "H4": -0.01, "N5": -1.22, "H6": 0.39, "H7": 0.39}, "work_function_eV": {"clean": 5.01, "with_it": 4.12}, "d_band_centre_of_the_bonded_atoms_when_clean_eV": -1.77, "largest_move_of_a_slab_atom_Å": 0.3, "wavenumbers_cm-1": "969i 111 165 190 380 448 579 646 703 871 1015 1088 1181 1259 1402 1499 1859 2964 3043 3196 3332", "structure_Å": "C1 0.00 0.00 2.04; H2 -0.43 0.75 2.71; H3 0.85 -0.49 2.53; H4 0.35 1.29 1.15; N5 -1.07 -1.04 1.75; H6 -2.02 -0.63 1.82; H7 -1.02 -1.84 2.40; Ni(s) 0.89 0.29 0.16; Si(s) -0.63 -1.41 -0.08"}}, "notes": ["No barrier was sought between the gas and its adsorbed state."], "run_times": ["a search for a fragment's poses with the learned potential PET-MAD (87 atoms): 237 s on 16 vCPUs (Intel Xeon).", "a search for a step's saddles with the learned potential PET-MAD (87 atoms): 916 s on 16 vCPUs (AMD EPYC).", "rev-vdW-DF2 search for a saddle and its ends in our DFT code, with the learned potential PET-MAD choosing the steps (87 atoms): 700 s on 16 vCPUs (AMD EPYC).", "rev-vdW-DF2 relaxation of a slab in our DFT code (80 atoms): 40 s on 16 vCPUs (Intel Xeon).", "rev-vdW-DF2 single point on a slab in our DFT code, with a search for lower electronic states, 3 runs (80 to 87 atoms): 38 to 545 s each on 16 vCPUs (Intel Xeon).", "r²SCAN+rVV10 single point on a slab in our DFT code, with a search for lower electronic states, 2 runs (80 to 87 atoms): 354 to 477 s each on 16 vCPUs (Intel Xeon).", "optB88-vdW single point on a slab in our DFT code, with a search for lower electronic states, 2 runs (80 to 87 atoms): 35 to 51 s each on 16 vCPUs (AMD EPYC).", "RPBE single point on a slab in our DFT code, with a search for lower electronic states, 2 runs (80 to 87 atoms): 28 to 89 s each on 16 vCPUs (AMD EPYC, Intel Xeon).", "searches for saddles and their ends with a learned potential, and not DFT (87 atoms): 17 s on one shared H100.", "rev-vdW-DF2 force constants of an adsorbate by finite differences in our DFT code, 2 runs (87 atoms): 352 to 777 s each on 16 vCPUs (AMD EPYC, Intel Xeon)."]}